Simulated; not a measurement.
{"formula": "RhPd2Sb6", "space_group": "P-31m", "property": "Bader charges", "method": {"name": "r²SCAN, with Bader's analysis of the density", "program": "our DFT code", "known_error": "In our tests on over 100 crystals, our DFT code's and VASP's mean charges of an element differed by 0.01 e in the median, and by about 0.3 e at most, in perchlorates, where our DFT code's match a calculation with all the electrons."}, "notes": ["A Bader charge is not an oxidation state: in a salt it's usually smaller, and in an alloy it also counts how the atoms share the space.", "Our own script averages the atoms' charges, and gives any maximum of the density on a bond between two like atoms of a non-metal or metalloid to those atoms.", "Electrons between the atoms, as in an electride, count as an atom's unless the density has a maximum there.", "The values leave out spin–orbit coupling."], "structure": {"cell": {"a": 6.827, "c": 5.236}, "sites": [["Rh", "1a", 0, 0, 0], ["Pd", "2d", "1/3", "2/3", 0.5], ["Sb", "6k", 0.3534, 0, 0.2172]], "relaxed_in": "r²SCAN", "starting_structure": "a calculated one from the Alexandria database"}, "values": {"mean_charges_e": {"Rh": -0.53, "Pd": -0.58, "Sb": 0.28}, "mean_basin_volumes_Å3": {"Rh": 21.2, "Pd": 19.4, "Sb": 25.2}}, "ground_state": {"method": "r²SCAN", "program": "our DFT code", "energy_above_hull_meV_per_atom": 88, "magnetic_order": "none"}, "run_times": {"this_property": ["Our DFT code, r²SCAN single point with Bader charges (9 atoms, 640 k-points): 26 s on 4 vCPUs (AMD EPYC)."]}}